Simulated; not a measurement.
{"formula": "CsKFeBr4", "space_group": "P-1", "property": "refractive index and optical absorption", "method": {"name": "r²SCAN+U+rVV10 by independent particles, moved to HSE06's gap, without excitons, local fields, phonons or spin–orbit coupling", "program": "dft", "known_error": "We have no test on magnets, and in our tests on 54 other crystals with direct gaps over 1.2 eV, it missed the refractive index measured below the gap by 3% on average."}, "notes": ["In a magnet one shift for all transitions is crude, and those within an ion's own shell, which colour many such crystals, are missing.", "The onsets share the error of HSE06's gap. In our tests on 44 magnetic insulators of 3d metals, HSE06 missed the measured gap, mostly an edge of absorption, by 0.7 eV on average, and was usually too wide.", "The remaining notes are on the crystal's structure and ground state.", "In our tests on five chlorides and bromides, the gap in r²SCAN with a U was up to 1.5 eV too narrow.", "r²SCAN+U+rVV10 can choose the wrong magnetic order, or give one to a crystal that really has none.", "With a U, an order of the d orbitals can distort a crystal far more than it really does."], "values": {"refractive_index_at_long_wavelengths": 1.74, "electronic_permittivity": 3.02, "refractive_index_at_589_nm": 1.77, "refractive_index_at_589_nm_by_polarisation": {"at 49° from b": 1.76, "at 45° from b": 1.77, "at 50° from c": 1.79}, "birefringence_at_long_wavelengths": 0.021, "birefringence_at_589_nm": 0.023, "abbe_number": 30, "onset_of_direct_absorption_at_1_per_μm_eV": 3.78, "onset_above_band_gap_eV": 0.22, "onset_of_direct_absorption_at_10_per_μm_eV": 5.06, "direct_absorption_at_589_nm_per_μm": 0, "efficiency_of_an_ideal_solar_cell_0.5_μm_thick_by_direct_absorption_percent": 0.4}, "structure": {"cell": {"a": 6.661, "b": 7.582, "c": 9.876, "alpha": 89.33, "beta": 75.15, "gamma": 87.82}, "sites": [["Cs", "2i", 0.2237, 0.2511, 0.0883], ["K", "2i", 0.3396, 0.7714, 0.4661], ["Fe", "2i", 0.1106, 0.2507, 0.7086], ["Br", "2i", 0.17, 0.2328, 0.4526], ["Br", "2i", 0.2427, 0.7469, 0.1452], ["Br", "2i", 0.293, 0.9859, 0.77], ["Br", "2i", 0.2953, 0.5095, 0.748]], "relaxed_in": "r²SCAN+U+rVV10 (U = 2.5 eV on Fe)", "starting_structure": "a calculated one from the Alexandria database"}, "ground_state": {"method": "r²SCAN+U+rVV10", "program": "dft", "energy_above_hull_meV_per_atom": 34, "magnetic_order": "antiferromagnetic"}, "notes_on_the_results": {"notes": ["Every transition is moved up by 0.69 eV, which makes the least direct gap 3.57 eV, as in HSE06. That is also its band gap, to within 0.02 eV.", "The transition across r²SCAN+U+rVV10's least direct gap is forbidden or nearly so: its Kane energy 2|p|²/m is under 0.01 eV. The first transition at that point whose mean Kane energy is 1 eV or more lies 2.76 eV higher.", "Some polarisation reaches 1 per μm at 3.77 eV, and each has done so by 4.37 eV. But they don't all reach it at once until 4.58 eV.", "Up to 11 eV, the mean ε₂, smoothed by 0.1 eV, has peaks of 0.24 at 3.9 eV and 4.0 at 9.1 eV.", "The remaining notes are on the crystal's structure and ground state.", "The crystal's relaxation began in space group P2_1/m with 14 atoms in the primitive cell, and didn't keep that symmetry."]}, "run_times": {"this_property": ["HSE06 single point with band energies (28 atoms, 8 k-points, bands at 5 k-points, spin-polarised): 89 s on 32 vCPUs (Intel Xeon).", "r²SCAN+U+rVV10 single point with independent-particle optics (28 atoms, 48 k-points, 308 bands, k·p interpolation between the k-points, spin-polarised): 5.5 min on 16 vCPUs (Intel Xeon).", "r²SCAN+U+rVV10 single point with independent-particle optics (28 atoms, 48 k-points, 1 k-point for the optics, 86 empty bands, spin-polarised): 4.8 min on 16 vCPUs (Intel Xeon).", "Together these used 3.5 vCPU-hours."]}}